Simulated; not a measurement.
{"formula": "Hf2Rh5Au", "space_group": "Pbam", "property": "electric field gradients and quadrupole couplings", "method": {"name": "r²SCAN", "program": "dft", "known_error": "These runs use's own PAW data, which differ from the ground state's."}, "notes": ["The gradients are for atoms at rest. Vzz is the tensor's principal value of largest size. A coupling is the size of eQVzz/h, for the isotope's tabulated quadrupole moment Q (Stone, IAEA, INDC(NDS)-0833, 2021). A site's number counts its element's sites in the structure's order.", "Spin–orbit coupling is left out, which can move the gradients at and beside Hf and Au. In our tests it moved some heavy elements' by next to nothing, and Bi's in Bi₂Se₃ by over half."], "caution": "Some of these results are doubtful; see the notes after them.", "structure": {"cell": {"a": 5.56, "b": 11.125, "c": 3.982}, "sites": [["Hf", "4g", 0.2315, 0.1304, 0], ["Rh", "2b", 0, 0, 0.5], ["Rh", "4g", 0.2422, 0.3742, 0], ["Rh", "4h", 0.012, 0.7525, 0.5], ["Au", "2d", 0, 0.5, 0.5]], "relaxed_in": "r²SCAN", "starting_structure": "a guess, made by putting other elements into another crystal's structure, and relaxing or resizing it with learned potentials"}, "values": {"sites": {"Hf": {"Vzz_1e21_V_per_m2": null}, "Rh1": {"Vzz_1e21_V_per_m2": -4.03, "asymmetry": 0.17}, "Rh2": {"Vzz_1e21_V_per_m2": -3.97, "asymmetry": 0.23}, "Rh3": {"Vzz_1e21_V_per_m2": -3.91, "asymmetry": 0.42}, "Au": {"Vzz_1e21_V_per_m2": -7.94, "asymmetry": 0.03, "Vzz_axis": "at 41° to its shortest bond (to Rh)", "isotope": "197Au", "quadrupole_coupling_size_MHz": 105, "highest_NQR_line_MHz": 52.5}}}, "ground_state": {"method": "r²SCAN", "program": "dft", "energy_above_hull_meV_per_atom": 0, "magnetic_order": "none"}, "notes_on_the_results": {"notes": ["In 10²¹ V/m², Vzz comes out as +0.52 (asymmetry 0.73) at Hf. That isn't given as a value, since it changes much with the k-points.", "At Au, a coarser mesh of k-points changes the gradient by 9%.", "Among the atoms of Au, Vzz lies along 2 different directions.", "By Löwdin's projections in the DFT code, Au's d orbitals hold 9.49 electrons, and dxy + dx²−y² − (dxz + dyz)/2 − dz² is −0.01, with z along the axis of Vzz. These counts move charge from anions to cations, so they compare only between sites with like neighbours, and to about 0.03 electron. A positive imbalance makes Vzz more positive, but uneven p orbitals, which aren't counted, often outweigh it.", "The gradient at Au is less sure than the known error says. Those of linear gold(I) were 11 to 38% too small, and those of square-planar gold(III) up to 1.9 mm/s off, most of all where the measured one is near zero.", "At Rh1, Rh2 and Rh3, a coarser mesh of k-points may change the gradient by up to a quarter, or by 0.04 × 10²¹ V/m² where it is small."]}, "run_times": {"this_property": ["r²SCAN single point with electric field gradients (16 atoms, 704 k-points): 2.3 min on 4 vCPUs (Intel Xeon).", "r²SCAN single point with electric field gradients on a coarser k-mesh as a check (16 atoms, 378 k-points): 2.3 min on 4 vCPUs (Intel Xeon).", "r²SCAN single point (16 atoms, 378 k-points): 33 s on 16 vCPUs (Intel Xeon).", "Together these used 27 vCPU-minutes."]}}